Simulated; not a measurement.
{"formula": "K2ThSb2O6", "space_group": "P-3m1", "property": "effective masses", "method": {"name": "r²SCAN+rVV10 without spin–orbit coupling or phonons, as the bare bands' conductivity masses, averaged over each edge's carriers at 300 K", "program": "The DFT code and BoltzTraP2 26.3.1", "known_error": "We have no test on the bands of thorium, whose masses depend strongly on the functional."}, "notes": ["A carrier's mass is the harmonic mean over directions.", "The distance to the next band is the least at one k-point, among the states within 0.1 eV of the edge.", "In reality an actinide's 5f bands are much changed by spin–orbit coupling and by correlation, which are left out, so the figures for any edge that is made of them are only a rough guide.", "The remaining notes are on the crystal's structure and ground state.", "The gap in r²SCAN+rVV10 is typically 20 to 30% too narrow, by our tests."], "structure": {"cell": {"a": 6.148, "c": 7.07}, "sites": [["K", "2d", "1/3", "2/3", 0.1547], ["Th", "1a", 0, 0, 0], ["Sb", "2d", "1/3", "2/3", 0.6755], ["O", "6i", 0.179, 0.821, 0.8202]], "relaxed_in": "r²SCAN+rVV10", "starting_structure": "a calculated one from the Alexandria database"}, "values": {"electron_mass_mₑ": 1.1, "electron_masses_by_direction_mₑ": {"in the ab plane": 0.87, "along c": 1.9}, "electron_density_of_states_mass_mₑ": 1.6, "effective_density_of_conduction_states_at_300_K_per_cm3": 5.3e+19, "conduction_bottom_at": "K", "distance_to_the_next_conduction_band_eV": 0.81, "hole_mass_mₑ": 2.6, "hole_masses_by_direction_mₑ": {"in the ab plane": 3.4, "along c": 1.7}, "hole_density_of_states_mass_mₑ": 7.1, "effective_density_of_valence_states_at_300_K_per_cm3": 4.8e+20, "valence_top_at": "L", "distance_to_the_next_valence_band_eV": 0.15}, "ground_state": {"method": "r²SCAN+rVV10", "program": "dft", "energy_above_hull_meV_per_atom": 85, "magnetic_order": "none"}, "notes_on_the_results": {"notes": ["The remaining notes are on the crystal's structure and ground state.", "The crystal's relaxation began in space group C2/m with 11 atoms in the primitive cell, and ended within 0.03 Å of the higher symmetry of space group P-3m1."]}, "run_times": {"this_property": ["r²SCAN+rVV10 single point with band energies, 5 runs (11 atoms, 48 k-points): from 6 s (bands at 69 k-points) to 17 s (bands at 320 k-points) on 16 vCPUs, summing to 65 s.", "r²SCAN+rVV10 single point with band energies (11 atoms, 48 k-points, bands at 1 k-point): 11 s on 4 vCPUs (Intel Xeon).", "BoltzTraP2, band interpolation and Boltzmann transport (11 atoms, 4 bands, 587 irreducible k-points): 5 s on 4 vCPUs (Intel Xeon).", "Together these used 18 vCPU-minutes."]}}